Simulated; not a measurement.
{"formula": "Ca2La2Sb2N", "space_group": "I4/mmm", "property": "phonon-limited electrical resistivity", "method": {"name": "An attempt at harmonic phonons and their coupling to the electrons by linear response in r²SCAN, without spin–orbit coupling", "program": "dft", "known_error": "In our tests, several metals that have been made had an imaginary phonon in PBEsol, and of the 48 that didn't, three had one in r²SCAN."}, "notes": ["The second relaxation and the linear response have no dispersion forces."], "structure": {"cell": {"a": 4.782, "c": 16.461}, "sites": [["Ca", "4c", 0, 0.5, 0], ["La", "4e", 0, 0, 0.1576], ["Sb", "4e", 0, 0, 0.3615], ["N", "2a", 0, 0, 0]], "relaxed_in": "r²SCAN+rVV10", "starting_structure": "a calculated one from the Alexandria database"}, "values": {"resistivity_300K_microohm_cm": null}, "ground_state": {"method": "r²SCAN+rVV10", "program": "dft", "energy_above_hull_meV_per_atom": 0, "magnetic_order": "none"}, "notes_on_the_results": {"notes": ["No value is given. In r²SCAN it has an imaginary harmonic phonon, of 11.1i meV at q = (0.33, 0, 1) in the reciprocal axes of the cell that is given. The crystal may distort, or be held by its atoms' own motion, or the functional may be wrong. In that phonon, N has 85% of the atoms' mean square displacement and La 12%. That displacement is 96% along c. Of the mean square motion between N and its nearest neighbours (Ca and La), 46% is along the bonds and the rest across them. For the linear response, the crystal was first relaxed again in r²SCAN, where its volume is 1.3% larger."]}, "run_times": {"this_property": ["r²SCAN single point, 2 runs (7 atoms): 8 s (75 k-points) and 19 s (512 k-points) on 4 vCPUs (Intel Xeon).", "r²SCAN relaxation (7 atoms, 243 k-points, 5 steps): 41 s on 4 vCPUs (Intel Xeon).", "r²SCAN DFPT electron–phonon coupling with its ground state, Boltzmann resistivity and Eliashberg equations, stopped early after an imaginary phonon (7 atoms, 243 k-points, 9-point q-mesh): 2.5 min on 60 vCPUs (Intel Xeon).", "Together these used 2.6 vCPU-hours."]}}